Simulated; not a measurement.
{"formula": "Fe3Ga", "space_group": "Fm-3m", "property": "surface energy and work function", "of": {"face": "(1 0 0)", "terminations": ["2 Fe, with FeGa at 1.45 Å beneath it as cut", "FeGa, with 2 Fe at 1.45 Å beneath it as cut"]}, "method": {"name": "r²SCAN on a slab", "program": "dft", "known_error": "In our r²SCAN tests on four faces of Fe and Ni, work functions were 0.25 to 1.0 eV too low, and Fe's mean surface energy matched measurement; other magnets' are untested."}, "notes": ["The slab was started in the crystal's magnetic order, and no other was tried at the face.", "The surface stress is rough: in our test on one face of a metal, it went from 0.8 to 1.9 N/m with the mesh and the thickness.", "The moments are sizes, for each element's outermost atoms, however deep those lie. Each is within a sphere whose radius is about 0.4 of its atom's shortest bond, so a change in that bond at the face changes the value by that alone.", "The cut breaks 35.7 Fe–Fe (2.51 to 2.90 Å) and 35.7 Fe–Ga (2.51 to 2.90 Å) bonds per nm², for the two new faces together.", "The slab's two sides differ, so its energy and stress are their means, and any pair of numbers is in the order of the terminations.", "The slab is bare and stoichiometric. A learned potential (PET-OMat) chose its cut and starting positions, from which r²SCAN relaxed it, with its middle held. A reconstruction may have been missed, and no other thickness was tried.", "The remaining notes are on the crystal's structure and ground state.", "A real form can lie above another if it is made at high pressure or temperature. DFT can also misrank two forms, as r²SCAN puts rutile above anatase, and hcp Co above bcc.", "r²SCAN puts the magnetic metals Cr, Fe and Co too low in energy beside many of their compounds, so one that has been made can seem unstable, most of all where that element is among its competing phases.", "r²SCAN can give a metal moments that are too large, or that the real one lacks, and can choose the wrong order."], "values": {"mean_surface_energy_J_per_m2": 2.01, "work_function_eV": [3.85, 3.88], "mean_tensile_surface_stress_averaged_over_directions_N_per_m": 2.6, "outer_atoms_move_out_from_slab_middle_A": [{"Fe": 0.01}, {"Ga": -0.07, "Fe": -0.14}], "moment_within_spheres_of_topmost_atoms_μB": [{"Fe": 3.14}, {"Fe": 2.95}], "their_moment_within_spheres_in_the_crystal_μB": [{"Fe": 2.71}, {"Fe": 2.66}]}, "structure": {"cell": {"a": 5.794}, "sites": [["Fe", "4a", 0, 0, 0], ["Fe", "8c", 0.25, 0.25, 0.25], ["Ga", "4b", 0.5, 0.5, 0.5]], "relaxed_in": "r²SCAN", "starting_structure": "a calculated one from the Materials Project", "slab": {"atoms": 16, "thickness_A": 11.6, "surface_cell": {"a": 4.1, "b": 4.1, "gamma": 90.0}}}, "ground_state": {"method": "r²SCAN", "program": "dft", "energy_above_hull_meV_per_atom": 65, "magnetic_order": "ferromagnetic"}, "notes_on_the_results": {"notes": ["Another cut of this face gives 2.07 J/m².", "The remaining notes are on the crystal's structure and ground state.", "The crystal lies 65 meV per atom above another structure of this formula, a measured one (COD 1525358) in space group Pm-3m."]}, "run_times": {"this_property": ["The learned potential PET-OMat, first guess at the structure, which DFT may not use (4 atoms): 7 s on 4 vCPUs (AMD EPYC).", "The learned potential PET-OMat, screening and relaxations of candidate slabs, 3 runs (at most 96 atoms): from 16 s (1 face) to 1.8 min (7 faces) on 16 vCPUs, summing to 2.5 min.", "r²SCAN relaxation in a fixed cell, 6 runs (spin-polarised, cell with vacuum): from 66 s (16 atoms, 81 k-points, 4 steps) to 26 min (32 atoms, 54 k-points, 8 steps) on 16 vCPUs, summing to 55 min.", "r²SCAN single point, 8 runs (spin-polarised): from 64 s (16 atoms, 196 k-points, cell with vacuum) to 12 min (32 atoms, 112 k-points, cell with vacuum) on 16 vCPUs, summing to 38 min.", "r²SCAN single point, 3 runs (4 atoms, spin-polarised): from 74 s (3,920 k-points) to 7.8 min (4,480 k-points) on 4 vCPUs (AMD EPYC), summing to 11 min.", "Together these used 26 vCPU-hours.", "These runs were for 6 cuts of its faces together."]}}